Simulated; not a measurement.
{"formula": "InTeCl", "space_group": "P2_1/c", "property": "Bader charges", "method": {"name": "r²SCAN+rVV10, with Bader's analysis of the density", "program": "our DFT code", "known_error": "In our tests on over 100 crystals, our DFT code's and VASP's mean charges of an element differed by 0.01 e in the median, and by about 0.3 e at most, in perchlorates, where our DFT code's match a calculation with all the electrons."}, "notes": ["Sites are numbered by element in the order of the structure's list, and are given only where an element's atoms differ by 0.05 e or more.", "A Bader charge is not an oxidation state: in a salt it's usually smaller, and in an alloy it also counts how the atoms share the space.", "Our own script averages the atoms' charges, and gives any maximum of the density on a bond between two like atoms of a non-metal or metalloid to those atoms.", "The values leave out spin–orbit coupling.", "The remaining notes are on the crystal's structure and ground state.", "The gap in r²SCAN+rVV10 is typically 20 to 30% too narrow, by our tests.", "With spin–orbit coupling a gap in r²SCAN+rVV10 is usually too narrow, so it needn't be nearer the real one than the gap without."], "caution": "The crystal's structure or ground state is in some doubt; see the notes after the results.", "structure": {"cell": {"a": 7.413, "b": 14.213, "c": 7.059, "beta": 93.99}, "sites": [["In", "4e", 0.1777, 0.1889, 0.3678], ["In", "4e", 0.2066, 0.0246, 0.8727], ["Te", "4e", 0.1599, -0.0017, 0.2658], ["Te", "4e", 0.3988, 0.1725, 0.7264], ["Cl", "4e", 0.0662, 0.7341, 0.475], ["Cl", "4e", 0.3896, 0.6025, 0.2665]], "relaxed_in": "r²SCAN+rVV10", "starting_structure": "a calculated one from the Materials Project"}, "values": {"mean_charges_e": {"In": 1.07, "Te": -0.42, "Cl": -0.65}, "charges_of_unlike_sites_e": {"In1": 1.11, "In2": 1.04}, "mean_basin_volumes_Å3": {"In": 20.3, "Te": 40.9, "Cl": 31.5}}, "ground_state": {"method": "r²SCAN+rVV10", "program": "our DFT code", "energy_above_hull_meV_per_atom": 1, "magnetic_order": "none"}, "notes_on_the_results": {"notes": ["The remaining notes are on the crystal's structure and ground state.", "The ground state's band edges weren't searched for again with spin–orbit coupling, so its gap with that may be too wide."]}, "run_times": {"this_property": ["Our DFT code, r²SCAN+rVV10 single point with Bader charges (24 atoms, 60 k-points): 35 s on 16 vCPUs (AMD EPYC)."]}}